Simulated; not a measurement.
{"formula": "SnSe", "space_group": "Pnma", "property": "the elastic constants, and the bulk, shear and Young's moduli", "method": {"name": "small strains, starting from the crystal as relaxed in BEEF-vdW", "program": "VASP 6.6.1", "run_in": "BEEF-vdW", "as_run": ["VASP strained the relaxed crystal, in BEEF-vdW."], "by_quantity": ["bulk modulus: BEEF-vdW, Hill's mean"], "in_general": "The cell is strained slightly along each independent direction, its atoms are relaxed, and the elastic constants are read from the stresses, in the ground state's own method and magnetic order. The moduli are Hill's means for a dense polycrystal at 0 K. They say how a perfect crystal gives at first, and nothing of when it yields or breaks. Our DFT code, VASP or ABINIT gives the forces and stresses, and our own scripts fit the constants to them. Outside our DFT code they also relax the atoms, and they correct VASP's stress for its cutoff."}, "notes": ["VASP strained the relaxed crystal, in BEEF-vdW."], "structure": {"cell": {"a": 12.069, "b": 4.229, "c": 4.708}, "sites": [["Sn", "4c", 0.1245, 0.25, 0.1293], ["Se", "4c", 0.3528, 0.25, 0.0249]], "relaxed_in": "BEEF-vdW", "starting_structure": "a calculated one from the Materials Project"}, "values": {"bulk_modulus_in_GPa": 20, "shear_modulus_in_GPa": 13, "Young's_modulus_in_GPa": 31}, "notes_on_the_results": {"notes": ["Elastic constants in GPa (atoms relaxed under strains of about 1%, x along a and y in the plane of a and b): C₁₁ = 33.8, C₁₂ = 5.7, C₁₃ = 7.6, C₂₂ = 58.2, C₂₃ = 24.7, C₃₃ = 25.8, C₄₄ = 24.7, C₅₅ = 11.2, C₆₆ = 8.9.", "A polycrystal, by Hill's mean: bulk modulus 19.9 GPa, shear modulus 12.5 GPa, Young's modulus 31.1 GPa, Poisson's ratio 0.24."]}, "run_times": {"this_calculation": ["The learned potential PET-OMat, finite-difference Hessian to precondition DFT's relaxation, 7 runs (8 atoms): 10 to 11 s each on 4 vCPUs (AMD EPYC), summing to 76 s.", "VASP, BEEF-vdW relaxation in a fixed cell for the elastic constants, 7 runs (8 atoms, 80 k-points): from 2.4 min (2 steps) to 4.6 min (4 steps) on 16 vCPUs, summing to 27 min.", "Together these used 7.3 vCPU-hours."]}}